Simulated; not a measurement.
{"formula": "Cu2MnHfS4", "space_group": "I-42m", "property": "magnetic ground state among collinear orders", "method": {"name": "r²SCAN", "program": "dft", "known_error": "On insulators without a U in our tests, it told rightly whether a magnet has a net moment or is an antiferromagnet in 124 of 135, missed measured ordered moments by 0.4 μB on average, and gave an order to 9 of 22 that really have none. Its competing phases and elements may have used any of our builds. Put on one zero, their energies agreed within 0.13 meV per atom in nine of ten, but about one magnetic run in fifty ended in another state."}, "notes": ["The moments are spins alone, and a site's is that within a sphere whose radius is about 0.4 of its atom's shortest bond.", "The values with spin–orbit coupling rest on a further run, with no atom moved and the spins started along c. All the others leave it out."], "caution": "Some of these results are doubtful; see the notes after them.", "values": {"magnetic_order": "antiferromagnetic", "kind_of_order_is_decided_in_this_method": true, "net_moment_μB_per_formula_unit": 0.0, "site_moments_μB": {"Mn": [4.14, -4.14]}, "with_spin_orbit": {"sizes_of_spin_moments_μB": {"Mn": 4.14}}, "without_it_on_the_same_k_points": {"sizes_of_spin_moments_μB": {"Mn": 4.14}}, "list_of_orders": [{"order": "the ground state's order (spins opposed in all of the Mn–Mn pairs at 5.50 Å and half at 6.61 Å)", "energy_meV_per_magnetic_atom": -7.9}, {"order": "spins opposed in half of the Mn–Mn pairs at 5.50 Å and half at 6.61 Å", "energy_meV_per_magnetic_atom": -7.6}, {"order": "spins opposed in none of the Mn–Mn pairs at 5.50 Å and all at 6.61 Å", "energy_meV_per_magnetic_atom": -3.1}, {"order": "parallel spins", "energy_meV_per_magnetic_atom": 0}]}, "structure": {"cell": {"a": 5.499, "c": 10.683}, "sites": [["Cu", "4d", 0, 0.5, 0.25], ["Mn", "2a", 0, 0, 0], ["Hf", "2b", 0, 0, 0.5], ["S", "8i", 0.2499, 0.2499, 0.1326]], "relaxed_in": "r²SCAN", "starting_structure": "a calculated one from the Alexandria database"}, "ground_state": {"method": "r²SCAN", "program": "dft", "energy_above_hull_meV_per_atom": 62}, "notes_on_the_results": {"notes": ["By their coarse meshes of k-points, the list's energies can be several meV off.", "Spins are opposed in all of the Mn–Mn pairs at 5.50 Å and in half at 6.61 Å. The spins form alternating (110) layers, 3.9 Å apart.", "This is the lowest state found from four collinear starts. The list's distances and energies, per Mn, are from rougher runs with fewer k-points, on the structure relaxed from parallel spins. With the full k-points, and relaxed only where that promised a gain, this state lies 7.8 meV per Mn below parallel spins. Relaxing this order promised next to no gain, so its structure is the one to which the parallel start relaxed.", "Without a U, the gap in r²SCAN of a compound with moments on an open d shell can be several times too narrow."]}}